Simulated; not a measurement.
{"film": "amorphous In–Ga oxide (In:Ga = 1:2)", "defect": "two H in an oxygen vacancy", "series": "Pairs of H in oxygen vacancies in amorphous In–Ga oxide (In:Ga = 1:2), from site to site", "method": "Plane-wave PAW DFT in our DFT code, at the one k-point (¼, ¼, ¼) and at the film's own fixed lattice. r²SCAN found the structures, with the middle of a smooth cutoff at 330 eV in the searches and then at 540 eV. HSE06, DD-PBE0 and HISS are single points at those structures, at 510 eV. DD-PBE0 has 1/ε∞ = 0.284 of exact exchange, by the film's calculated ε∞, and HISS is a double range-separated hybrid. An even number of electrons was relaxed without spin, and then tested for a lower magnetic state in r²SCAN, but in the hybrids only at saddles with a narrow gap. \"HSE06, relaxed\" is no single point, but has each structure converged again in HSE06. At each charge DFT relaxed starting structures about the site, and for a full shell that stayed there a learned potential proposed more. The lowest form at the site was taken, which needn't be the lowest in the cell. Where hops were searched, it then settled, step by step, into any lower minimum that it reaches with its electrons kept, either over less than 0.2 eV or, if that minimum is no hop away, by a way no higher than its lowest hop. Values are for the settled form unless they say otherwise. At charge 0 only forms with both H on metals were searched, and others may lie lower. At +2, which was searched less widely, the pair is H₂, or one H on metal with a hydroxyl near it. A formation energy has the Fermi level at the conduction edge, counts O from ½O₂ and H from ½H₂ at rest, and has Kumagai and Oba's correction for a charge's images. A level (q/q′) is the Fermi level at which those charges tie. Levels are counted from the same method's conduction edge in the perfect cell, with its atoms at rest, so a negative one is in the gap and a positive one in the band. That edge is at Γ, from a 2×2×2 mesh. Electrons that spread over more than a quarter of the atoms are the band's, and give no value. Atoms' shares and charges, lengths and harmonic wavenumbers are r²SCAN's. A free energy adds the ideal gas and three modes for each atom that comes or goes, and no other change in the film's vibrations or edges. To see whether the glass itself had relaxed, each full shell's form was undone, with any missing O put back in the best of up to 25 holes. A form one hop away wasn't, and may include such a gain. It's the end of one of the lowest few hops, and others may end lower. In, Ga and Zn count as bonded to O within 2.65, 2.35 and 2.5 Å, and to H within 2.45, 2.2 and 2.25. A bond to O is broken or made if it passes that by 0.15 Å on both sides. Coordinates are in Å from the O, the vacant site, the H or the middle of two H.", "film's_making": "The film is modelled by 8 cubic, periodic and stoichiometric cells of 180 atoms, with no surface and no hydrogen of their own. A learned potential cooled each from a melt, at 10 K/ps from 1,900 to 700 K, at no pressure. r²SCAN relaxed the cells to zero pressure, though a cube keeps a shear stress of about 1 GPa, and aged them: it put a vacancy (neutral, and +2) or a proton at each O, or a hydride beside each metal atom, relaxed, undid that and relaxed again, and kept any form that was over 0.04 eV lower with no O–O or metal–metal bond. A wider search can still find lower ones. A sputtered or ALD film isn't made so, and its structure may differ.", "known_errors": "At 34 sites r²SCAN's search was repeated with twice the effort and another seed. Of their 60 forms, 49 kept their energy within 0.05 eV. Seven came out lower, by up to 0.4 eV (about 30% of r²SCAN's gap), and four higher, by up to 0.75. Forms in five compositions were relaxed again in cells eight times as large, in r²SCAN at the lower cutoff and with no new search. Some bare vacancies then gave their electrons to the band, and fell by 0.4 to 1.5 eV (30% of r²SCAN's gap or more), so the small cell can hold forms that a film wouldn't. They were all three neutral ones whose filled level lay within 0.3 eV of the conduction edge, three of 13 from there to 0.7, and seven of nine at +1 within 0.6, but none of 13 deeper forms. With electrons kept at the defect, 39 levels moved by 0.05 eV (root mean square; 4% of that gap), and 81 formation energies by 0.06, but 20 others, in which more than five atoms move over 0.5 Å, by 0.18 (15%). At the same structures, 16 r²SCAN levels differed in VASP by 0.04 eV, and 40 formation energies by 0.07 (root mean squares; 3 and 5% of the gap). From each method's conduction edge, 29 levels lay on average 0.57 eV higher in r²SCAN than in the RPA with G₀W₀'s edge, and 0.40 higher in HSE06 (19 and 14% of G₀W₀'s gap). DD-PBE0's and HISS's differed from the RPA's by 2 and 5% of it (root mean squares), though their gaps are 17% wider.", "lab_check": "We found no measured thermodynamic level or formation energy of this defect in an amorphous film, so those and their trends with composition are unchecked. HSE06's gap of amorphous InGaZnO₄ is 21% under measured ones, and DD-PBE0's and HISS's are 8 to 9% over.", "cell": {"atoms": "In24 Ga48 O108", "side_Å": 13.04, "film's_density_g/cm³": 5.82}, "site": "cell 5, site 73 (In2Ga), an O that was chosen at random, apart from its cell's others", "that_O_in_the_perfect_film": {"its_metals_(and_how_many_O_each_has)": "Ga at 1.83 Å (4 O), In at 2.06 Å (5 O), In at 2.15 Å (5 O)", "Bader_charge_e": -1.29, "electron's_potential_energy_over_the_mean_at_O_eV": -0.22}, "cell's_gap_eV": {"r²SCAN": 1.83, "HSE06": 2.89, "DD-PBE0": 3.92, "HISS": 3.87, "HSE06, relaxed": 2.94}, "calculated_static_permittivity_in_the_correction": 12.8, "charges": [{"charge": "+2", "starting_structures": "31, of which 1 went to another place or bonding", "hydrogen_is": "one H on metal and a hydroxyl", "hydrogen": [{"nearest_O_Å": 2.351, "its_metals": "Ga at 1.53 Å (3 O)", "other_H_Å": 3.12, "Bader_charge_e": -0.37}, {"nearest_O_Å": 0.994, "next_O_Å": 1.62, "between_those_O_Å": 2.58, "nearest_O's_metals": "Ga at 1.91 Å (4 O), Ga at 2.27 Å (6 O), In at 2.59 Å (6 O)", "other_H_Å": 3.12, "Bader_charge_e": 0.63}], "from_the_chosen_site_Å": 1.16, "film's_change": {"furthest_move": "O by 1.50 Å", "move_over_0.5_Å": "7 O and 1 In", "bonds_broken": "1 In–O and 3 Ga–O", "bonds_made": "2 In–O and 3 Ga–O"}, "atoms_within_3.5_Å_xyz": "H 1.02 1.16 -0.17; H -1.02 -1.16 0.17; Ga 0.69 0.46 -1.49; O -0.66 -0.92 -1.38; O -1.04 -1.55 1.09; In 0.04 0.50 2.24; O -2.08 1.19 -0.15; O 1.97 -0.13 1.55; O -0.22 2.44 1.38; O -0.70 1.54 -2.25; Ga -2.17 0.26 -1.83; Ga -1.14 2.78 -0.27; O 1.95 -0.46 -2.38; In 2.32 -1.97 0.68; Ga 0.15 -2.38 -2.19; O -1.98 0.65 2.74", "H's_wavenumbers_cm⁻¹": [3137, 2071, 1189, 843, 692, 611], "formation_energy_eV": {"r²SCAN": 2.69, "HSE06": 2.88, "DD-PBE0": 3.75, "HISS": 3.77, "HSE06, relaxed": 2.97}, "of_which_the_images'_correction_in_r²SCAN_eV": 0.32, "to_add_for_a_free_energy_eV": {"note": "Those two gases can't be in equilibrium together. In H₂, water sets a far lower potential for O, which wasn't calculated."}}, {"charge": "+1", "starting_structures": "2, of which 1 trapped their charge elsewhere in the film and 1 gave electrons to the conduction band", "no_form": "r²SCAN found none here, and the hybrids weren't tried."}, {"charge": "0", "starting_structures": "39", "hydrogen_is": "two H on metals", "hydrogen": [{"nearest_O_Å": 2.414, "its_metals": "Ga at 1.54 Å (3 O), Ga at 2.10 Å (5 O)", "other_H_Å": 5.173, "Bader_charge_e": -0.43}, {"nearest_O_Å": 2.132, "its_metals": "Ga at 1.54 Å (4 O), In at 2.12 Å (4 O)", "other_H_Å": 5.173, "Bader_charge_e": -0.42}], "has_settled_at_another_O_site": {"its_metals_(and_how_many_O_each_has)": "Ga at 1.82 Å (5 O), Ga at 1.97 Å (5 O), In at 2.09 Å (5 O)", "Bader_charge_e": -1.32, "electron's_potential_energy_over_the_mean_at_O_eV": 0.57}, "from_the_chosen_site_Å": 1.13, "film's_change": {"furthest_move": "O by 2.08 Å", "move_over_0.5_Å": "8 O, 3 Ga and 2 In", "bonds_broken": "1 In–O and 5 Ga–O", "bonds_made": "3 In–O and 3 Ga–O"}, "atoms_within_3.5_Å_xyz": "In -0.60 0.19 0.82; O 0.78 -0.59 -0.53; O -0.93 2.09 -0.04; Ga 0.28 -0.16 -2.30; H 0.18 1.38 -2.18; H -0.18 -1.38 2.18; O 0.65 0.55 2.55; O -2.52 0.31 1.58; Ga 2.34 0.07 2.04; In 1.85 -2.47 -0.45; O -1.28 -1.22 -2.61; O -2.07 -2.31 0.66; O -2.80 0.75 -1.33; O 2.38 -1.76 1.64; O 2.64 1.73 1.22; Ga -1.87 2.36 -1.77; Ga -0.39 -2.89 1.93", "H's_wavenumbers_cm⁻¹": [2067, 1986, 857, 789, 679, 640], "formation_energy_eV": {"r²SCAN": 3.51, "HSE06": 3.37, "DD-PBE0": 3.36, "HISS": 3.44, "HSE06, relaxed": 3.38}, "formation_energy_at_the_chosen_site,_before_it_settles_eV": {"r²SCAN": 3.78, "HSE06": 3.65, "DD-PBE0": 3.65, "HISS": 3.8, "HSE06, relaxed": 3.65}, "to_add_for_a_free_energy_eV": {"note": "Those two gases can't be in equilibrium together. In H₂, water sets a far lower potential for O, which wasn't calculated."}}], "level_(+2/0)_from_the_conduction_edge_eV": {"r²SCAN": 0.41, "HSE06": 0.24, "DD-PBE0": -0.19, "HISS": -0.16, "HSE06, relaxed": 0.21}, "stable_charge_at_the_conduction_edge,_before_any_hop": {"r²SCAN": "+2", "HSE06": "+2", "DD-PBE0": "0", "HISS": "0", "HSE06, relaxed": "+2"}, "those_methods_agree_on_it": false, "formation_energy_of_this_site's_vacancy_with_no_H,_before_any_settling_elsewhere,_by_charge_eV": {"+2": {"r²SCAN": 3.23, "HSE06": 3.59, "DD-PBE0": 4.54, "HISS": 4.79, "HSE06, relaxed": 3.67}, "0": {"r²SCAN": 3.34, "HSE06": 3.23, "DD-PBE0": 3.34, "HISS": 3.81, "HSE06, relaxed": 3.24}}, "energy_of_filling_it_from_H₂,_for_each_H,_with_electrons_at_the_conduction_edge_eV": {"from charge 0 to 0": {"r²SCAN": 0.22, "HSE06": 0.21, "DD-PBE0": 0.16, "HISS": -0.01, "HSE06, relaxed": 0.2}, "from charge +2 to 0": {"r²SCAN": 0.27, "HSE06": 0.03, "DD-PBE0": -0.45, "HISS": -0.5, "HSE06, relaxed": -0.01}}, "notes": ["At charge +2, the film doesn't go back once the defect is undone, but in r²SCAN stays 0.08 eV over where it began.", "At charge 0, it settled outside the places or the bonding that were searched, and the values are for where it went."], "note_on_the_runs": "A run of rough relaxations has up to four, with the time of all and the steps of the longest.", "run_times": ["rough r²SCAN relaxations of a search, in our DFT code, 36 runs (180 to 181 atoms): 89 to 1,476 s each on 4 vCPUs (AMD EPYC, AMD EPYC 9755, Intel Xeon).", "relaxations with a learned potential, and not DFT, 2 runs (181 atoms): 7 s each on one shared H100.", "r²SCAN relaxation and single point, in our DFT code, 5 runs (180 to 181 atoms): 263 to 454 s each on 8 vCPUs (AMD EPYC 9755, Intel Xeon).", "single points in HSE06, DD-PBE0, HISS, with the search for lower states, in our DFT code, 4 runs (180 to 181 atoms): 42 to 52 s each on one H100.", "HSE06 relaxation and single point, in our DFT code, 4 runs (180 to 181 atoms): 24 to 30 s each on one H100.", "r²SCAN force constants by finite differences, in our DFT code, 3 runs (180 to 181 atoms): 324 to 638 s each on 8 vCPUs (AMD EPYC, AMD EPYC 9755, Intel Xeon).", "the molecule O₂ in each method, in our DFT code (2 atoms): 44 s on one H200.", "the molecule H₂ in each method, in our DFT code (2 atoms): 43 s on one H200.", "single points in r²SCAN, HSE06, DD-PBE0, HISS, with the search for lower states, in our DFT code (180 atoms): 138 s on one H100.", "single points in HSE06, with the search for lower states, in our DFT code (180 atoms): 41 s on one H100."]}